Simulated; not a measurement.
{"formula": "LiSiH6I", "space_group": "P1", "property": "spin–orbit splittings at the band edges", "method": {"name": "r²SCAN with spin–orbit coupling", "program": "dft", "known_error": "In our tests on 11 semiconductors with no atom heavier than tellurium, r²SCAN's split-off energies were typically 5% under the measured ones (in Carrier and Wei, arXiv:cond-mat/0403409), while its gaps are usually too narrow, and its spin splittings have had only one test against measurement (Sakano et al., arXiv:1205.3005)."}, "notes": ["The bands, and so the gap, were made self-consistent with spin–orbit coupling, with no atom moved.", "Coordinates of k are in the reciprocal axes of the conventional cell.", "The remaining notes are on the crystal's structure and ground state.", "The gap in r²SCAN+rVV10 is typically 20 to 30% too narrow, by our tests.", "With spin–orbit coupling a gap in r²SCAN+rVV10 is usually too narrow, so it needn't be nearer the real one than the gap without."], "structure": {"cell": {"a": 4.624, "b": 4.59, "c": 8.011, "alpha": 89.42, "beta": 93.99, "gamma": 118.85}, "sites": [["Li", "1a", 0, 0, 0], ["Si", "1a", 0.499, 0.3426, 0.4677], ["H", "1a", 0.0348, 0.947, 0.7421], ["H", "1a", 0.1793, 0.0678, 0.3962], ["H", "1a", 0.4644, 0.6437, 0.4932], ["H", "1a", 0.5841, 0.2441, 0.6338], ["H", "1a", 0.7659, 0.4118, 0.3561], ["H", "1a", 0.8879, 0.9753, 0.7351], ["I", "1a", 0.3457, 0.6682, 0.0403]], "relaxed_in": "r²SCAN+rVV10", "starting_structure": "a calculated one from the Alexandria database"}, "values": {"r²SCAN_gap_without_the_coupling_eV": 5.27, "r²SCAN_gap_with_the_coupling_eV": 5.02, "valence_top_at": "near k = (0, 0, 0.08)", "conduction_bottom_at": "zone-boundary point k = (−0.5, 0.5, 0.5)", "valence_spin_splitting_meV": 4, "valence_spin_splitting_coefficient_α_eV_Å": 0.1, "conduction_spin_splitting_meV": 0, "conduction_spin_splitting_coefficient_α_eV_Å": "under 0.05"}, "ground_state": {"method": "r²SCAN+rVV10", "program": "dft", "energy_above_hull_meV_per_atom": 24, "magnetic_order": "none"}, "notes_on_the_results": {"notes": ["Without the coupling, the valence edge at the zone-boundary point k = (0.5, 0, 0) has three levels within 1.29 eV. With it, the second pair of levels there lies 622 meV lower than the first, and the third 1.60 eV lower. The closest fit to one threefold level has a split-off energy of 811 meV. That doesn't count as a value, since levels so far apart may be unrelated, and fit by chance.", "Without the coupling, the conduction edge isn't a threefold level that lies clear of the other bands, so it gets no split-off energy.", "Spins at the valence edge: the band's two branches lie 4.4 meV apart. The edge lies 0.066 Å⁻¹ from Γ, where time reversal makes them meet, and under 1 meV higher than the band there. Near Γ they part by 2αk, with a linear coefficient α of 0.10 eV Å along [2 −3 −1], 0.06 roughly along [1 1 0], and next to nothing at right angles to both. The edge was found in a direction in which α is under 0.05 eV Å. The spins keep mostly to one axis, roughly along [1 1 0]. Their component along it makes up 94% of their squared length, with each direction of k weighted by its splitting squared. But the spin–orbit field that splits the branches keeps less to one axis than the spins do, since they follow it more fully along some axes than along others. The field's share, which is the largest α² over the sum of α² along α's three principal axes, is 74%, and counts as the overall share. Rashba's pattern makes up 72% of the spins' squared length, with the same weights.", "Spins at the conduction edge: the band's two branches lie within 1 meV of each other. Near the zone-boundary point k = (−0.5, 0.5, 0.5) they have no splitting that is linear in k, or one with a coefficient under 0.05 eV Å. The fit gives about 0.019, which is too small to be resolved here."]}, "run_times": {"this_property": ["r²SCAN single point (9 atoms, 75 k-points): 8 s on 4 vCPUs (Intel Xeon).", "r²SCAN single point (9 atoms, 256 k-points): 3 s on 16 vCPUs (AMD EPYC).", "r²SCAN single point with band energies (9 atoms, 75 k-points, bands at 259 k-points): 9 s on 16 vCPUs (Intel Xeon).", "r²SCAN single point with band energies, 2 runs (9 atoms, 75 k-points): 9 s (bands at 15 k-points) and 14 s (bands at 54 k-points) on 4 vCPUs (Intel Xeon).", "r²SCAN+SOC single point with band energies (9 atoms, 75 k-points, with a search for the band edges over many further k-points): 15 s on 16 vCPUs (Intel Xeon).", "Together these used 9.3 vCPU-minutes."]}}